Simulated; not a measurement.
{"fragment": "N2H4", "formula": "H4N2", "face": "Mo(321)", "about": "Part of a network of reactions for the thermal atomic layer deposition of Mo on itself. The slab was cut from the crystal at rev-vdW-DF2's lattice (a = 3.149 Å), and is 8.2 Å thick, with its lowest 45% of atoms held. It has narrow (110) terraces, between close-packed steps. In rev-vdW-DF2's tests of this slab with Cl, CO and an adatom, a finer k-mesh than the energies' moved an energy of adsorption by up to 0.02 eV (0.9%), a wider cell (where the site was the same) by 0.010 eV (0.5%), and more held layers by 0.007 eV (0.4%), where the percentages are of those energies' mean size.", "method": "Plane-wave PAW DFT. rev-vdW-DF2 made the structures and vibrations, from starts that learned potentials proposed, and r²SCAN+rVV10, optB88-vdW and RPBE are single points on those structures. optB88-vdW is close kin to rev-vdW-DF2, so their agreement shows little, and RPBE has no dispersion, so it binds large fragments too weakly. A star marks what is adsorbed. Each fragment is alone in its cell on a clean face, where a film that grows is crowded and rough. Energies are electronic, with no zero-point energy unless they say so. The slab is Mo66, with its lowest 30 atoms held, in a cell of 1.11 nm² by 25 Å, with a dipole correction. Its k-mesh is 2×2 shifted for structures and 3×3 for energies, which are extrapolated from a Gaussian smearing of 0.2 eV. Each energy had a search for lower electronic states. rev-vdW-DF2's also tested for a magnet, and the other methods have spin only where it found one. Free molecules and solids were relaxed in rev-vdW-DF2 too, in cells and meshes of their own, and each method has one cutoff for them and the slab. Atoms count as bonded within 1.22 times the sum of their covalent radii plus 0.1 Å, and hollows of different stacking aren't told apart. Wavenumbers are with the slab held still, so by the reduced mass the stretch of a bond to one of its atoms is too low, by up to about half where that atom is much the lighter.", "search": "The learned potential PET-MAD relaxed 40 starts, which were made by docking it at random sites. It then tried 16 changes to the lowest. Another learned potential relaxed 96 more starts. DFT relaxed 3 of the proposed structures.", "known_errors": ["Against 9 binding energies of H, O and small molecules on Ru, Rh and Ir, derived from measurements, the mean absolute error was 0.33 eV (29% of the mean size) in rev-vdW-DF2, 0.49 (43%) in r²SCAN+rVV10, 0.33 (29%) in optB88-vdW and 0.29 (25%) in RPBE. In rev-vdW-DF2, all of them were too strong. RPBE's error is mostly that of NH₃ and two alkanes, which it binds too weakly or not at all. In rev-vdW-DF2, 7 differences between them of over 0.2 eV (0.61 on average) were 25% off, and 100% had the right sign. So rev-vdW-DF2 missed our pass mark (0.2 eV and 25%, with differences under 50% off and 85% right in sign). Trends between faces are barely tested. No measured case had a halogen, a precursor or a large ligand, or was on Mo or a compound.", "A random 75 early fragments were searched again, about three times as hard and from another seed. In rev-vdW-DF2 that found a state over 0.1 eV lower (3% of a mean formation energy) in 6 of them, by at most 0.8 eV. The larger ones among them had had about 50 to 65 starts on PET-MAD, where later ones have 112."], "adsorption_energy_eV": {"reaction": "N2H4(g) → N2H4*", "rev-vdW-DF2": -1.87, "r²SCAN+rVV10": -2.05, "optB88-vdW": -1.85, "RPBE": -1.14, "range": "0.91 eV, 53% of their mean size (0.20 eV without RPBE)", "signs": "agree"}, "formation_energy_eV": {"reaction": "2 NH3(g) → N2H4* + H2(g)", "rev-vdW-DF2": 0.02, "r²SCAN+rVV10": 0.0, "optB88-vdW": 0.03, "RPBE": 0.88, "range": "0.88 eV, 378% of their mean size (0.03 eV without RPBE)", "signs": "too near zero to tell"}, "desorption": {"about": "Whole, by detailed balance with an ideal gas, assuming that every collision sticks with no barrier, on 15 sites a nm². It may react sooner. The adsorbate's atoms vibrate harmonically on a rigid slab, with imaginary modes and those under 50 cm⁻¹ raised to that, which understates the entropy of what is loosely bound.", "°C": [200, 300, 400], "rev-vdW-DF2_zero_point_change_on_adsorbing_eV": 0.06, "free_energy_of_adsorption_at_10_Pa_eV": {"rev-vdW-DF2": [-0.61, -0.36, -0.11], "r²SCAN+rVV10": [-0.79, -0.54, -0.29], "optB88-vdW": [-0.59, -0.34, -0.09], "RPBE": [0.13, 0.38, 0.63]}, "log10_rate_constant_per_s": {"rev-vdW-DF2": [-2.3, 1.0, 3.3], "r²SCAN+rVV10": [-4.2, -0.6, 1.9], "optB88-vdW": [-2.1, 1.1, 3.4], "RPBE": [5.5, 7.5, 8.8], "range": [9.7, 8.1, 6.9], "range_without_RPBE": [2.1, 1.7, 1.5]}}, "in_rev-vdW-DF2": {"bonded": "N to 1 Mo (×2)", "bonds_to_the_slab_Å": {"N1–Mo(s)": [2.31], "N4–Mo(s)": [2.28]}, "own_bonds_Å": {"N1–H2": 1.04, "N1–H3": 1.03, "N1–N4": 1.47, "N4–H5": 1.03, "N4–H6": 1.03}, "bader_charge_e": 0.03, "bader_charges_e": {"N1": -0.75, "H2": 0.39, "H3": 0.37, "N4": -0.74, "H5": 0.39, "H6": 0.38}, "work_function_eV": {"clean": 4.45, "with_it": 3.34}, "d_band_centre_of_the_bonded_atoms_when_clean_eV": -0.15, "largest_move_of_a_slab_atom_Å": 0.12, "wavenumbers_cm-1": "70 148 159 294 351 460 518 860 1040 1047 1168 1319 1533 1556 3113 3278 3314 3391", "structure_Å": "N1 0.00 0.00 1.94; H2 0.66 0.68 1.51; H3 -0.33 0.37 2.84; N4 0.74 -1.26 2.10; H5 0.19 -1.86 2.72; H6 1.66 -1.09 2.53; Mo(s) -1.26 -0.37 0.04; Mo(s) 0.84 -2.29 0.07"}, "run_times": ["a search for a fragment's poses with the learned potential PET-MAD (72 atoms): 180 s on 16 vCPUs (AMD EPYC).", "relaxations with a learned potential, and not DFT (72 atoms): 13 s on one shared H100.", "rev-vdW-DF2 relaxation of a slab, 4 runs (66 to 72 atoms): 29 to 158 s each on 16 vCPUs (AMD EPYC, Intel Xeon).", "rev-vdW-DF2 single point on a slab, with a search for lower electronic states, 3 runs (66 to 72 atoms): 16 to 491 s each on 16 vCPUs (AMD EPYC).", "r²SCAN+rVV10 single point on a slab, with a search for lower electronic states, 2 runs (66 to 72 atoms): 117 to 297 s each on 16 vCPUs (AMD EPYC).", "optB88-vdW single point on a slab, with a search for lower electronic states, 2 runs (66 to 72 atoms): 36 to 86 s each on 16 vCPUs (AMD EPYC).", "RPBE single point on a slab, with a search for lower electronic states, 2 runs (66 to 72 atoms): 34 to 75 s each on 16 vCPUs (AMD EPYC).", "rev-vdW-DF2 force constants of an adsorbate by finite differences in the DFT code (72 atoms): 742 s on 16 vCPUs (AMD EPYC)."]}